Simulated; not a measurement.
{"formula": "MgNiF5", "space_group": "C2/c", "property": "effective masses", "method": {"name": "r²SCAN+U without spin–orbit coupling or phonons, as the bare bands' conductivity masses, averaged over each edge's carriers at 300 K", "program": "The DFT code and BoltzTraP2 26.3.1"}, "notes": ["A carrier's mass is the harmonic mean over directions.", "The distance to the next band is the least at one k-point, among the states within 0.1 eV of the edge.", "The moments are held in their order, which a real crystal may have lost at 300 K. Another order, even of nearly the same energy, can halve or double a heavy mass.", "These masses can depend strongly on the U, and with the same U two codes differed by a quarter in one of our tests. Real carriers in such a crystal may hop as small polarons, which are left out.", "Coordinates of k are in the reciprocal axes of the conventional cell.", "The remaining notes are on the crystal's structure and ground state.", "In our tests on five chlorides and bromides, the gap in r²SCAN with a U was up to 1.5 eV too narrow. We have tested no fluoride, whose gap may be several eV too narrow.", "r²SCAN+U can choose the wrong magnetic order, or give one to a crystal that really has none."], "caution": "Some of these results are doubtful; see the notes after them.", "values": {"electron_mass_mₑ": 3.6, "electron_masses_by_direction_mₑ": {"along b": 1.8, "at 3° from a": 4.1, "at 3° from the normal to the ab plane": 25}, "electron_density_of_states_mass_mₑ": 4.2, "effective_density_of_conduction_states_at_300_K_per_cm3": 2.2e+20, "conduction_bottom_at": "zone-boundary point k = (1, 0, 0)", "distance_to_the_next_conduction_band_of_its_spin_eV": 1.49, "hole_mass_mₑ": 4.6, "hole_masses_by_direction_mₑ": {"at 8° from c": 2.6, "along b": 4.9, "at 8° from the normal to the bc plane": 13}, "hole_density_of_states_mass_mₑ": 5.0, "effective_density_of_valence_states_at_300_K_per_cm3": 2.8e+20, "valence_top_at": "zone-boundary point k = (0.5, 0.5, −0.5)", "distance_to_the_next_valence_band_of_its_spin_eV": 0.33}, "structure": {"cell": {"a": 8.341, "b": 5.854, "c": 7.425, "beta": 117.35}, "sites": [["Mg", "4e", 0, 0.466, 0.25], ["Ni", "4a", 0, 0, 0], ["F", "4e", 0, 0.122, 0.25], ["F", "8f", 0.0264, 0.3012, 0.9585], ["F", "8f", 0.2389, 0.0382, 0.6348]], "relaxed_in": "r²SCAN+U (U = 2.4 eV on Ni)", "starting_structure": "a calculated one from the Materials Project"}, "ground_state": {"method": "r²SCAN+U", "program": "dft", "energy_above_hull_meV_per_atom": 43, "magnetic_order": "antiferromagnetic"}, "notes_on_the_results": {"notes": ["The gap of these bands, 1.50 eV, is well under HSE06's, 3.36, but HSE06 can overstate the gaps of such compounds, so either may be the nearer."], "on_the_method": {"known_error": "We have no test on magnets or on bands as narrow as its electrons' and holes', whose masses depend strongly on the functional and the U, and whose real carriers often hop as small polarons."}}, "run_times": {"this_property": ["r²SCAN+U single point with band energies, 4 runs (14 atoms, 252 k-points, spin-polarised): from 26 s (bands at 162 k-points) to 40 s (bands at 320 k-points) on 16 vCPUs (AMD EPYC), summing to 2.2 min.", "BoltzTraP2, band interpolation and Boltzmann transport (14 atoms, 8 bands, 432 irreducible k-points): 6 s on 4 vCPUs (AMD EPYC).", "Together these used 36 vCPU-minutes."]}}